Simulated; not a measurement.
{"formula": "BiFe2PaO8", "space_group": "I-4m2", "property": "relaxed structure and formation energy", "method": {"name": "r²SCAN+U (U = 2.5 eV on Fe)", "program": "dft", "known_error": "On oxides and halides with a U in our tests, it missed measured formation enthalpies by 0.03 eV per atom and volumes by 1% on average."}, "notes": ["A learned potential took the relaxation's first steps, and DFT finished it. No distortion of lower symmetry was looked for, except any that an order of spins or orbitals brings, so the crystal may be unstable against one.", "The values with spin–orbit coupling rest on a further run, with no atom moved and the spins started along c. All the others leave it out. With Pa to Cm we haven't tested the coupling's effect on the formation energy against measurement, and it can differ much between functionals and between programs.", "The hull is built from a list of measured and predicted phases of these elements, in the same method. Most of those were relaxed by a learned potential and then loosely by DFT, which in a few left the potential's cell as it was.", "The energies of the metals with a U, and of O₂, F₂ and Cl₂, each have a shift that is fitted to measured formation enthalpies.", "The states at the Fermi level are averaged over about 0.1 eV.", "A label such as Fe1 counts that element's sites, in the structure's order.", "Our list of phases has no other structure of this formula, so none was compared.", "Few compounds of Pa have been made, so a missing competing phase is likelier than usual.", "Protactinium has no stable isotope, so this crystal is radioactive.", "r²SCAN+U can choose the wrong magnetic order, or give one to a crystal that really has none."], "caution": "Some of these results are doubtful; see the notes after them.", "values": {"formation_energy_eV_per_atom": -2.023, "energy_above_hull_meV_per_atom": 158, "band_gap_eV": 0.0, "states_at_fermi_level_per_eV_per_atom": 0.07, "unenhanced_sommerfeld_coefficient_mJ_per_K2_per_mol_of_atoms": 0.16, "density_g_per_cm3": 7.12, "volume_Å3_per_atom": 13.21, "magnetic_order": "ferrimagnetic", "kind_of_order_is_decided_in_this_method": true, "net_moment_μB_per_formula_unit": 0.01, "formation_energy_with_spin_orbit_eV_per_atom": -1.991, "band_gap_with_spin_orbit_eV": 0.0, "states_at_fermi_level_with_spin_orbit_per_eV_per_atom": 0.06, "dimensions_of_bonding": 3, "is_polar": false, "nearest_neighbours_Å": {"Fe–O": 1.85, "Bi–O": 2.15, "Pa–O": 2.17}, "neighbours": {"Bi": "8 O (4 at 2.15 and 4 at 2.40 Å)", "Fe1": "4 O at 1.86 Å [FeO₄, with angles of 87 and 122°]", "Fe2": "4 O at 1.85 Å [FeO₄, with angles of 90 and 120°]", "Pa": "8 O (4 at 2.17 and 4 at 2.44 Å)", "O1": "1 Fe at 1.86 Å, 1 Pa at 2.17 Å and 1 Bi at 2.40 Å", "O2": "1 Fe at 1.85 Å, 1 Bi at 2.15 Å (Fe–O–Bi 145°) and 1 Pa at 2.44 Å"}, "shortest_distances_of_other_pairs_Å": {"Bi–Fe": 3.38, "Fe–Pa": 3.38, "Bi–Pa": 3.82, "Fe–Fe": 3.82}, "lowest_mixture_of_other_formulas": [{"formula": "BiPaO4", "space_group": "R-3m", "share_of_atoms": 0.5, "formation_energy_eV_per_atom": -2.943, "structure_is_from": "our own calculations"}, {"formula": "Fe2O3", "space_group": "R-3c", "share_of_atoms": 0.417, "formation_energy_eV_per_atom": -1.703, "structure_is_from": "the Materials Project"}, {"formula": "O2", "share_of_atoms": 0.083}], "energy_above_that_mixture_meV_per_atom": 158}, "structure": {"cell": {"a": 6.852, "c": 6.755}, "sites": [["Bi", "2a", 0, 0, 0], ["Fe", "2b", 0, 0, 0.5], ["Fe", "2c", 0, 0.5, 0.25], ["Pa", "2d", 0, 0.5, 0.75], ["O", "8i", 0.1877, 0, 0.3008], ["O", "8i", 0.3097, 0, 0.9447]], "relaxed_in": "r²SCAN+U (U = 2.5 eV on Fe)", "before_relaxation": {"source": "a calculated one from the Alexandria database", "space_group": "I-4m2", "cell": {"a": 6.92, "c": 6.873}, "sites": [["Bi", "2a", 0, 0, 0], ["Fe", "2b", 0, 0, 0.5], ["Fe", "2c", 0, 0.5, 0.25], ["Pa", "2d", 0, 0.5, 0.75], ["O", "8i", 0.1898, 0, 0.3038], ["O", "8i", 0.3132, 0, 0.948]]}}, "notes_on_the_results": {"notes": ["Through its 8 O, Bi shares edges with 2 Fe and 4 Pa, and corners with 4 Fe. Through its 4 O, Fe1 shares edges with 2 Bi, and corners with 4 Pa. Through its 4 O, Fe2 shares edges with 2 Pa, and corners with 4 Bi. Through its 8 O, Pa shares edges with 4 Bi and 2 Fe, and corners with 4 Fe.", "The formation energy is relative to rhombohedral Bi, Fe's fitted energy, tetragonal Pa and O₂'s fitted energy.", "Its opposed Fe moments are equal, as in an antiferromagnet, and it counts as ferrimagnetic only because no symmetry relates their sites.", "Occupations of the d shells' natural orbitals, out of 1 for each spin, with U = 2.5 eV on Fe: Fe1, majority 1.00, 0.99, 0.98 × 3 and minority 0.25 × 2, 0.15, 0.12, 0.11; Fe2, majority 1.00, 0.99 × 2, 0.97 × 2 and minority 0.24 × 2, 0.19, 0.14, 0.12.", "The electrons with a U may settle in several states, and this is the lowest that a search found in this cell.", "It has no gap, as the valence and conduction bands overlap, by at least 0.34 eV.", "With spin–orbit coupling it has no gap, as the valence and conduction bands, of both spins together, overlap by at least 0.47 eV. Without it there is none, as they overlap by at least 0.34 eV. The two overlaps come from different k-points, so a change in them needn't all be the coupling's.", "The crystal comes out as a metal with its U, which suits insulators: a U favours moments, and an order of charges or orbitals that would open a gap can be missed."]}, "run_times": {"relaxation_and_ground_state": ["The learned potential PET-OMat, first guess at the structure, which DFT may not use (12 atoms): 6 s on 4 vCPUs (AMD EPYC).", "r²SCAN+U single point, 9 runs (12 atoms): from 24 s (32 k-points, spin-polarised, light settings) to 85 s (6×6×6 k-mesh, spin-polarised, light settings) on 4 vCPUs (Intel Xeon), summing to 6.3 min.", "r²SCAN+U single point, 10 runs (spin-polarised): from 25 s (12 atoms, 500 k-points) to 2.5 min (48 atoms, 54 k-points, light settings) on 16 vCPUs (Intel Xeon), summing to 9.5 min.", "r²SCAN+U search for the lowest filling of the orbitals, 2 runs (12 atoms, 3×3×3 k-mesh, spin-polarised, light settings): 22 to 33 s each on 4 vCPUs (Intel Xeon).", "r²SCAN+U relaxation, 4 runs: from 78 s (12 atoms, 256 k-points, 10 steps) to 7.2 min (24 atoms, 128 k-points, spin-polarised, 10 steps) on 16 vCPUs (Intel Xeon), summing to 14 min.", "r²SCAN+U relaxation (12 atoms, 5×5×5 k-mesh, 2 steps): 49 s on 4 vCPUs (Intel Xeon).", "r²SCAN+U single point with band energies, 3 runs (12 atoms, 500 k-points, spin-polarised): from 30 s (bands at 20 k-points) to 95 s (bands at 425 k-points) on 16 vCPUs (Intel Xeon), summing to 2.9 min.", "r²SCAN+U single point with density of states (12 atoms, 5×5×5 k-mesh, 10×10×10 k-mesh for the density of states, spin-polarised): 30 s on 16 vCPUs (Intel Xeon).", "r²SCAN+U+SOC single point with density of states (12 atoms, 5×5×5 k-mesh, 10×10×10 k-mesh for the density of states): 3.0 min on 16 vCPUs (Intel Xeon).", "r²SCAN+U+SOC single point with band energies (12 atoms, 5×5×5 k-mesh, bands at 13 k-points): 74 s on 16 vCPUs (Intel Xeon).", "Together these used 8.8 vCPU-hours."]}}